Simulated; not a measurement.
{"formula": "BaZn2P2", "space_group": "Pnma", "property": "electric field gradients and quadrupole couplings", "method": {"name": "r²SCAN", "program": "dft", "known_error": "In our tests on 74 crystals, 83 quadrupole couplings of various elements lay typically 10% from the measured ones, and within 25% four times in five, though small ones can be far off."}, "notes": ["The gradients are for atoms at rest. Vzz is the tensor's principal value of largest size. A coupling is the size of eQVzz/h, for the isotope's tabulated quadrupole moment Q (Stone, IAEA, INDC(NDS)-0833, 2021). A site's number counts its element's sites in the structure's order."], "caution": "Some of these results are doubtful; see the notes after them.", "values": {"sites": {"Ba": {"Vzz_1e21_V_per_m2": -5.31, "asymmetry": 0.42, "isotope": "137Ba", "quadrupole_coupling_size_MHz": 30.3, "highest_NQR_line_MHz": 15.6}, "Zn1": {"Vzz_1e21_V_per_m2": 3.0, "asymmetry": 0.86, "Vzz_axis": "at 78° to its shortest bond (to P)", "isotope": "67Zn", "quadrupole_coupling_size_MHz": 8.86, "highest_NQR_line_MHz": 2.4}, "Zn2": {"Vzz_1e21_V_per_m2": 1.24, "asymmetry": 0.73, "Vzz_axis": "towards a neighbouring P", "isotope": "67Zn", "quadrupole_coupling_size_MHz": 3.66, "highest_NQR_line_MHz": 1.01}, "P1": {"Vzz_1e21_V_per_m2": 2.34, "asymmetry": 0.88}, "P2": {"Vzz_1e21_V_per_m2": -3.43, "asymmetry": 0.72}}}, "structure": {"cell": {"a": 9.752, "b": 4.117, "c": 10.551}, "sites": [["Ba", "4c", 0.2469, 0.25, 0.1724], ["Zn", "4c", 0.0471, 0.25, 0.8828], ["Zn", "4c", 0.0996, 0.25, 0.4483], ["P", "4c", 0.3511, 0.25, 0.4587], ["P", "4c", 0.4799, 0.25, 0.8418]], "relaxed_in": "r²SCAN", "starting_structure": "a calculated one from the Open Quantum Materials Database"}, "ground_state": {"method": "r²SCAN", "program": "dft", "energy_above_hull_meV_per_atom": 0, "magnetic_order": "none"}, "notes_on_the_results": {"notes": ["Where the asymmetry is near 1, Vzz's sign and axis say little.", "The remaining notes are on the crystal's structure and ground state.", "Only estimates put some other structures of this formula higher, so one may still be lower. They rest partly on a stored DFT result in the DFT code's r²SCAN+rVV10, shifted by a fit to the scale of the DFT code's r²SCAN, and partly on a structure that a learned potential relaxed, and DFT didn't.", "At its size, the gap in r²SCAN is typically 20 to 40% too narrow, by our tests, and can be under half the real one."]}, "run_times": {"this_property": ["r²SCAN single point with electric field gradients (20 atoms, 96 k-points): 14 s on 4 vCPUs (AMD EPYC)."]}}